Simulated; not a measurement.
{"title": "MeOH breaking the Si–O back bond of (*O)₃SiF, on α-cristobalite SiO₂(101) with 4.9 single silanols per nm²", "sort": "cleavage of a back bond", "process": "chemical etching, by neutral molecules or atoms in a vacuum, with no ions, light or solvent", "equation": "(*O)₃SiF + MeOH(g) → (*O)₂SiF(OCH₃) + *OH", "notation": "A star marks an atom that is bound to the rest of the solid, a dot a dangling bond, and (g) one molecule or atom in the gas.", "surface": "α-cristobalite SiO₂(101) with 4.9 single silanols per nm². On the reacting Si atom, F took the place of OH.", "molecules": ["MeOH, methanol"], "series": [{"series": "A molecule breaks one of a surface atom's bonds (the proton's relay: none; the surface: α-cristobalite SiO₂(101) with 4.9 single silanols per nm²; the site: 1; the bond: to *O (a back bond); the atom's end groups: F; the atom's bonds to the solid: 3)", "what_changes": "the etchant", "here": "MeOH"}, {"series": "A molecule breaks one of a surface atom's bonds (the etchant: MeOH; the proton's relay: none; the atom's end groups: F; the atom's bonds to the solid: 3; the kind of bond: one to the solid)", "what_changes": "the surface and its site", "here": "α-cristobalite SiO₂(101) with 4.9 single silanols per nm²; site 1; (*O)₃SiF; bond to *O (a back bond)"}, {"series": "A molecule breaks one of a surface atom's bonds (the etchant: MeOH; the proton's relay: none; the surface: α-cristobalite SiO₂(101) with 4.9 single silanols per nm²; the site: 1; the atom's end groups at first: F; the kind of bond: one to the solid; the earlier steps' gas: HF)", "what_changes": "the number of earlier steps on that atom", "here": "0, (*O)₃SiF, bond to *O (a back bond)"}], "method": {"slab": "The slab was cut from the bulk crystal, with two sheets of tetrahedra. Its lowest layers are held at the bulk's places, and their cut bonds are capped with H. Its top was annealed with the learned potential PET-MAD-S 1.6, and r²SCAN+rVV10 then chose among several forms. For this record DFT relaxed all but the 40 held atoms of the slab's 111 (Si₃₂H₁₅O₆₃F), in a periodic cell of 12.86 by 12.86 Å at 99° (1.63 nm²) that is 25 Å high. The cell's sides and the held atoms' places were set beforehand, with our DFT code, another plane-wave PAW code.", "dft": "Plane-wave PAW DFT in VASP 6.6.1, with a cutoff of 500 eV, the Γ point alone, Gaussian smearing of 0.01 eV and a dipole correction. Each gas is one molecule in a box, at the same cutoff. The PAW datasets are VASP's C_GW_new, F_GW_new, H_GW, O_GW_new and Si, whose projectors are applied in real space on slabs. Structures were converged on r²SCAN+rVV10's own forces, to 0.03 eV/Å unless a doubt says otherwise, by our optimiser, in which a learned potential only chooses the next point. Each energy is then a single point from a fresh start, with its total moment held at a whole number. Where a closed shell on a slab had orbitals that polarise easily, or a narrow gap, a start with opposed moments was tried too, and a triplet if that won, if the gap was narrow or, in r²SCAN+rVV10, if one atom had filled and empty levels close together. A molecule with a small gap was tried at other total moments. Other methods began from r²SCAN+rVV10's moments, and on a slab kept an open shell's total. The lowest state is given, and that search can miss a lower one. The values in HSE06-D3(BJ), rev-vdW-DF2 and RPBE are such single points on r²SCAN+rVV10's structures, and not those methods' own minima or saddles. RPBE has no dispersion term, so can put a state that dispersion binds, as it does a large adsorbed molecule, far too high. Short launches in RPBE start each run, seed its spins, and print the charges of r²SCAN+rVV10's orbitals, which they then hold still. Their energies and forces, of which VASP can warn, aren't used. HSE06's exact exchange is on VASP's coarser grid (PRECFOCK = Fast), which by an estimate puts about 1% of such cases off by 0.02 to 0.05 eV, or over 10% of a small value.", "search": "Paths were searched with the potential PET-MAD (PET-MAD-S 1.6, learned from r²SCAN without spin), with D3(BJ) added. From 3 choices of reacting atoms it relaxed 179 poses with the bonds half made, tried to climb from 27 of them to saddles, and drove the bonds from 16 other starts, and found 42 paths, repeats included. 6 of the lowest paths were then tried in DFT. The record gives one that runs downhill from the gas if there is one, and otherwise the lowest, preferring those without side reactions. Each saddle has a negative curvature in DFT, and was followed down on both sides. A lower path, or another reaction altogether, may exist. Any barrier between the gas and the path's start wasn't searched for in DFT. Beside those counts, a second search from 37 new starts, with another learned potential, offered DFT two further paths. The path that is given came from it. The lowest product was also sought by a second search, from new starts.", "clusters": "A value “on a cluster” is the slab's in HSE06-D3(BJ), plus the named method's less HSE06-D3(BJ)'s on CH9FO4Si2, which is cut from each structure around the reacting atoms, with H on its 5 cut bonds. A gas is its own cluster. Those runs are PySCF's, all-electron and scalar-relativistic (X2C), with density fitting and no counterpoise correction. The functionals are in x2c-TZVPPall with added diffuse functions, and the VV10 and rVV10 terms are evaluated on densities that were converged without them. CCSD(T) is on restricted Hartree–Fock orbitals in x2c-TZVPPall, with a frozen core, and without the empty natural orbitals that MP2 and HSE06 hardly fill. MP2 adds those orbitals and the step to x2c-QZVPPall with diffuse functions, without extrapolating. Whatever the cluster leaves out, such as most of a molecule's binding by dispersion, stays the hybrid's. As a test of the cut, the change from r²SCAN+rVV10 to HSE06-D3(BJ) in the barrier differs by 0.01 eV between cluster and slab, or 1% of that value. In six steps of deposition, ωB97M-V's values on a cluster lay a mean 0.07 eV (6%) from its values on the whole slab in our DFT code, mostly binding more, and 0.19 eV (25%) for one adsorption.", "zero_point_terms": "They are harmonic, from the vibrations of 12 atoms at and around the reacting bonds, with all the others held. DFT's are from central differences of 0.03 Å, which soften the turning of an X–H, so that a free H₂'s or HF's reads up to about 200i cm⁻¹. "}, "known_errors": ["Where 17 saddles from the same search were set against experiments, mostly for small molecules on silicon and metals, r²SCAN+rVV10's energy from the gas was off by 0.38 eV on average (70% of their mean size), and too low in 16. Against seven measured activation energies of eliminations from silanes, halodisilanes and germanes in the gas, r²SCAN+rVV10 with zero-point terms was off by 0.18 eV on average (8%), and missed our mark on the changes between like reactions (0.28 eV off, or about 100% of their mean size). On those molecules ωB97M-V (7%) and CCSD(T) (5%) met our marks. The highest step of one atom's removal didn't predict the measured activation energies of eight whole etches of Si and SiO₂, and missed our mark. Three of those, all by halogens or their atoms, had a stage for which no path to a stable product was found, and the other five were off by 0.8 eV on average (about 80%). These checks, and any counts of repeated searches, are from calculations in our DFT code, another code. The quickest 26 of 28 steps that were searched afresh in both codes had the same sort of outcome, though in one a search found only a part of the path. Their r²SCAN+rVV10 barriers and other energies differed by a mean 0.018 eV (under 2%), and by at most 0.05 eV but for two reaction energies (0.13 and 0.28 eV), whose searches probably found different products. The other 2 weren't compared.", "In a random 44 steps with a whole barrier, a harder search from another seed moved that by a mean 0.04 eV (3%), and lowered no highest saddle by over 0.05 eV, but in two it found only a barrier 0.3 or 0.5 eV (5 or 48%) higher. Of eight with a partial or stray path, it lowered one by 1.05 eV (75% of those barriers' mean). Of 11 with no barrier, it gave a saddle in one. ", "Energies are electronic ones, extrapolated to no smearing, with no zero-point, thermal or entropy terms and no spin–orbit coupling. They hold for this slab and coverage, and the slab's size wasn't varied for this case."], "doubts": ["Some of these results are doubtful; see the notes after them."], "reacting_bonds": {"mechanism_searched": "The reacting Si atom gains OCH₃, and the O atom from which it parts gains H.", "site_and_mechanism": "directly", "bonds_to_form": ["Si81–O113", "O85–H117"], "bonds_to_break": ["O113–H117", "Si81–O85"]}, "outcome": "One saddle was found on the path.", "values": [{"quantity": "barrier", "definition": "The energy of the saddle less that of the adsorbed complex. The path itself starts 0.50 eV above the latter, and no barrier between those two was calculated.", "eV": {"r²SCAN+rVV10": 1.53, "CCSD(T) on a cluster": 1.75, "HSE06-D3(BJ)": 1.62, "rev-vdW-DF2": 1.52, "RPBE": 1.93, "ωB97M-V on a cluster": 1.66}, "agreement": "The slab's 3 methods with dispersion span 0.10 eV, or 7% of r²SCAN+rVV10's value.", "zero_point_term_to_add_eV": {"r²SCAN+rVV10": -0.1}}, {"quantity": "saddle's energy from the gas", "definition": "The energy of the saddle less that of the reactants apart. It's negative where the saddle lies below the gas's level.", "eV": {"r²SCAN+rVV10": 0.77, "CCSD(T) on a cluster": 1.04, "HSE06-D3(BJ)": 0.91, "rev-vdW-DF2": 0.8, "RPBE": 1.59, "ωB97M-V on a cluster": 0.94}, "agreement": "The slab's 3 methods with dispersion agree on the sign, and span 0.14 eV, or 18% of r²SCAN+rVV10's value. RPBE, without dispersion, has the same sign as r²SCAN+rVV10.", "zero_point_term_to_add_eV": {"r²SCAN+rVV10": -0.04}}, {"quantity": "reverse barrier", "definition": "The energy of the saddle less that of the path's end.", "eV": {"r²SCAN+rVV10": 0.43, "CCSD(T) on a cluster": 0.52, "HSE06-D3(BJ)": 0.44, "rev-vdW-DF2": 0.33, "RPBE": 0.28, "ωB97M-V on a cluster": 0.46}, "agreement": "The slab's 3 methods with dispersion span 0.11 eV, or 26% of r²SCAN+rVV10's value.", "zero_point_term_to_add_eV": {"r²SCAN+rVV10": -0.1}}, {"quantity": "adsorption energy", "definition": "The energy of the adsorbed complex less that of the reactants apart. It's negative where the gas binds, before it reacts. Only places near the reacting sites were searched.", "eV": {"r²SCAN+rVV10": -0.76, "CCSD(T) on a cluster": -0.71, "HSE06-D3(BJ)": -0.71, "rev-vdW-DF2": -0.72, "RPBE": -0.35, "ωB97M-V on a cluster": -0.71}, "agreement": "The slab's 3 methods with dispersion agree on the sign, and span 0.05 eV, or 7% of r²SCAN+rVV10's value. RPBE, without dispersion, has the same sign as r²SCAN+rVV10.", "zero_point_term_to_add_eV": {"r²SCAN+rVV10": 0.06}}, {"quantity": "reaction energy", "definition": "The energy of the path's end less that of the reactants apart. It's negative where the step releases energy. The product is the minimum in which this path ends, and may not be the lowest.", "eV": {"r²SCAN+rVV10": 0.34, "CCSD(T) on a cluster": 0.51, "HSE06-D3(BJ)": 0.47, "rev-vdW-DF2": 0.47, "RPBE": 1.31, "ωB97M-V on a cluster": 0.48}, "agreement": "The slab's 3 methods with dispersion agree on the sign, and span 0.13 eV, or 38% of r²SCAN+rVV10's value. RPBE, without dispersion, has the same sign as r²SCAN+rVV10.", "zero_point_term_to_add_eV": {"r²SCAN+rVV10": 0.05}}, {"quantity": "reaction energy to the lowest product found", "definition": "The same equation's energy, to the lowest product of a separate search over sites and conformers, which a learned potential proposed and DFT relaxed. No path to that product was calculated. This case's series take this value. Its route or site: directly. In it O57 is bonded to H117 and Si53; Si81 is bonded to F111, O78, O85 and O113; O113 is bonded to C112 and Si81; H117 is bonded to O57.", "eV": {"r²SCAN+rVV10": -0.23, "HSE06-D3(BJ)": -0.13, "rev-vdW-DF2": -0.19, "RPBE": 0.45}, "agreement": "The slab's 3 methods with dispersion agree on the sign, and span 0.10 eV, or 43% of r²SCAN+rVV10's value. RPBE, without dispersion, has the opposite sign to r²SCAN+rVV10."}], "rate_constants": {"about": "log₁₀ of rates in s⁻¹ over one saddle at one site, by harmonic transition-state theory. Each takes its method's energies, and r²SCAN+rVV10's quantum vibrations of the atoms that the zero-point terms cover, with those under 50 cm⁻¹ raised to that. The spread is that of the methods with dispersion. It isn't the whole error, since tunnelling, other paths, anharmonic motion and the other atoms' entropy are left out. None is given where a barrier is too low for the theory, or from a molecule that the method binds by under 3kT. They haven't been checked against measurements, and aren't rates of growth or etching.", "tables": [{"of": "From the gas over the saddle. It's for a free site and an ideal gas at 1 Torr, and holds while adsorbed molecules mostly desorb again. None is given where they would mostly fill the site.", "rates": [{"celsius": 250, "log10_per_second": {"r²SCAN+rVV10": -5.7, "CCSD(T) on a cluster": -8.3, "HSE06-D3(BJ)": -7.1, "rev-vdW-DF2": -6.0, "RPBE": -13.6, "ωB97M-V on a cluster": -7.4}, "spread_in_decades": 2.6}, {"celsius": 600, "log10_per_second": {"r²SCAN+rVV10": -2.7, "CCSD(T) on a cluster": -4.2, "HSE06-D3(BJ)": -3.5, "rev-vdW-DF2": -2.8, "RPBE": -7.4, "ωB97M-V on a cluster": -3.7}, "spread_in_decades": 1.5}]}, {"of": "From the adsorbed complex over the saddle. The molecule can desorb instead, so this doesn't rank gases by how readily they react.", "rates": [{"celsius": 25, "log10_per_second": {"r²SCAN+rVV10": -12.0, "CCSD(T) on a cluster": -15.6, "HSE06-D3(BJ)": -13.5, "rev-vdW-DF2": -11.8, "RPBE": -18.8, "ωB97M-V on a cluster": -14.1}, "spread_in_decades": 3.8}, {"celsius": 250, "log10_per_second": {"r²SCAN+rVV10": -1.6, "CCSD(T) on a cluster": -3.7, "HSE06-D3(BJ)": -2.5, "rev-vdW-DF2": -1.5, "RPBE": -5.5, "ωB97M-V on a cluster": -2.8}, "spread_in_decades": 2.2}, {"celsius": 600, "log10_per_second": {"r²SCAN+rVV10": 3.9, "CCSD(T) on a cluster": 2.6, "HSE06-D3(BJ)": 3.3, "rev-vdW-DF2": 3.9, "RPBE": 1.5, "ωB97M-V on a cluster": 3.1}, "spread_in_decades": 1.3}]}, {"of": "Backwards from the path's end over the saddle.", "rates": [{"celsius": 25, "log10_per_second": {"r²SCAN+rVV10": 6.9, "CCSD(T) on a cluster": 5.3, "HSE06-D3(BJ)": 6.7, "rev-vdW-DF2": 8.5, "RPBE": 9.4, "ωB97M-V on a cluster": 6.4}, "spread_in_decades": 3.2}, {"celsius": 250, "log10_per_second": {"r²SCAN+rVV10": 9.4, "CCSD(T) on a cluster": 8.4, "HSE06-D3(BJ)": 9.2, "rev-vdW-DF2": 10.3, "RPBE": 10.8, "ωB97M-V on a cluster": 9.0}, "spread_in_decades": 1.9}, {"celsius": 600, "log10_per_second": {"r²SCAN+rVV10": 10.7, "CCSD(T) on a cluster": 10.1, "HSE06-D3(BJ)": 10.6, "rev-vdW-DF2": 11.2, "RPBE": 11.5, "ωB97M-V on a cluster": 10.5}, "spread_in_decades": 1.1}]}]}, "states": {"about": "All of these are r²SCAN+rVV10's, unless a key names another method. An atom's number is its place in the cell, and a bonded neighbour is any atom within about 1.3 times the sum of the covalent radii, which at a saddle can be a mere contact. Energies count from the surface before the step, with any arriving gas far away. An imaginary wavenumber is from DFT's curvature along a direction that the optimiser's model gave, so its size is roughly a lower limit. Stiff vibrations are the harmonic ones above 1300 cm⁻¹, of the atoms around the reacting bonds alone. A slab's gap and edges are those of the whole thin slab at its k-points, surface states and underside included, so they aren't the material's own. Where a molecule has no bound empty level, its LUMO is a state of its box. The dipole is the whole cell's, and is positive where its positive end is on top. Bader's charges are from VASP's smooth valence density, in basins that critic2 found, and in tests lay up to 0.23 e from those of our DFT code (about 6% of Si's, and 10% of H's). ", "in_order": [{"state": "the surface before the step", "is": "a minimum", "lengths_Å": {"Si81–O85": 1.61}, "bonded_neighbours_Å": {"Si81": "F111 1.58, O85 1.61, O57 1.61, O78 1.61", "O85": "Si81 1.61, Si61 1.62"}, "bader_charges_e": {"Si81": 3.26, "O85": -1.62}, "gap_eV": {"r²SCAN+rVV10": 6.68, "HSE06-D3(BJ)": 7.75}, "band_edges_from_the_vacuum_eV": {"r²SCAN+rVV10": {"highest_filled": -8.21, "lowest_empty": -1.53}, "HSE06-D3(BJ)": {"highest_filled": -9.15, "lowest_empty": -1.4}}, "dipole_e_Å": -0.08, "angles_deg": {"Si81–O85–Si61": 141}}, {"state": "the arriving gas", "is": "a molecule of CH₄O", "lengths_Å": {"O113–H117": 0.96}, "stiff_vibrations_per_cm": [1369, 1464, 1487, 1501, 2985, 3039, 3116, 3801], "bonded_neighbours_Å": {"O113": "H117 0.96, C112 1.42", "H117": "O113 0.96"}, "bader_charges_e": {"O113": -1.17, "H117": 0.61}, "homo_lumo_gap_eV": {"r²SCAN+rVV10": 6.37, "HSE06-D3(BJ)": 7.04}}, {"state": "the adsorbed complex", "is": "a minimum off the path, the lowest that was found with the gas whole, which may lie at another site", "energy_eV": -0.76, "lengths_Å": {"O113–H117": 0.97, "O113–H102": 1.67, "H117–O97": 1.98}, "stiff_vibrations_per_cm": [1421, 1461, 1485, 1504, 3008, 3076, 3117, 3612], "bonded_neighbours_Å": {"O97": "H101 0.97, Si73 1.64", "H102": "O98 1.00", "O113": "H117 0.97, C112 1.43", "H117": "O113 0.97"}, "bader_charges_e": {"O97": -1.47, "H102": 0.69, "O113": -1.2, "H117": 0.65, "sum over the atoms from the gas": 0.03}, "gap_eV": {"r²SCAN+rVV10": 5.67, "HSE06-D3(BJ)": 6.78}, "dipole_e_Å": 0.02}, {"state": "the path's start", "is": "a minimum", "energy_eV": -0.26, "lengths_Å": {"Si81–O113": 4.02, "O85–H117": 4.21, "O113–H117": 0.96, "Si81–O85": 1.61}}, {"state": "the saddle", "is": "a saddle", "energy_eV": 0.77, "lengths_Å": {"Si81–O113": 1.76, "O85–H117": 1.23, "O113–H117": 1.18, "Si81–O85": 1.88}, "angles_deg": {"H117–O113–Si81": 84, "O85–Si81–O113": 72, "O113–H117–O85": 126, "Si81–O85–H117": 77}, "imaginary_wavenumber_per_cm": 899, "stiff_vibrations_per_cm": [1466, 1487, 1491, 2044, 3045, 3132, 3161], "bonded_neighbours_Å": {"Si81": "O57 1.62, O78 1.63, O113 1.76, O85 1.88, F111 1.66", "O85": "H117 1.23, Si61 1.62, Si81 1.88", "O113": "H117 1.18, C112 1.44, Si81 1.76", "H117": "O113 1.18, O85 1.23"}, "bader_charges_e": {"Si81": 3.26, "O85": -1.54, "O113": -1.34, "H117": 0.66, "sum over the atoms from the gas": -0.04}, "gap_eV": {"r²SCAN+rVV10": 6.6, "HSE06-D3(BJ)": 7.64}, "dipole_e_Å": 0.23}, {"state": "the path's end", "is": "a minimum", "energy_eV": 0.34, "lengths_Å": {"Si81–O113": 1.62, "O85–H117": 0.98, "O113–H117": 1.61, "Si81–O85": 3.18}, "stiff_vibrations_per_cm": [1476, 1488, 1493, 3038, 3129, 3132, 3448], "bonded_neighbours_Å": {"Si81": "F111 1.59, O57 1.60, O78 1.61, O113 1.62", "O85": "H117 0.98, Si61 1.59", "O113": "C112 1.44, Si81 1.62", "H117": "O85 0.98"}, "bader_charges_e": {"Si81": 3.25, "O85": -1.53, "O113": -1.4, "H117": 0.72, "sum over the atoms from the gas": -0.05}, "gap_eV": {"r²SCAN+rVV10": 6.47, "HSE06-D3(BJ)": 7.52}, "dipole_e_Å": 0.23}]}, "structures": {"about": "Positions in Å of the reacting groups and the atoms that hold them, with the vacuum along +z. The minima and saddles are r²SCAN+rVV10's. The slab is periodic in its plane, so two bonded atoms may be printed a cell apart.", "the path's start": "O57 5.27 11.15 11.66; Si61 7.39 14.09 11.88; O78 3.71 13.11 12.42; Si81 5.08 12.32 12.75; O85 6.31 13.35 12.83; F111 4.90 11.69 14.19; C112 7.58 10.72 15.99; O113 8.30 11.12 14.83; H114 6.56 10.52 15.67; H115 8.00 9.81 16.44; H116 7.55 11.52 16.74; H117 9.21 11.28 15.08", "the saddle": "O57 5.40 11.28 11.64; Si61 7.34 14.13 11.85; O78 3.71 13.21 12.45; Si81 4.87 12.15 12.90; O85 6.23 13.44 12.82; F111 3.85 11.00 13.53; C112 5.95 11.12 15.39; O113 5.67 12.19 14.47; H114 5.13 10.40 15.34; H115 6.88 10.63 15.10; H116 6.03 11.55 16.38; H117 6.39 12.96 13.93", "the path's end": "O57 5.11 10.92 11.68; Si61 7.48 14.35 11.81; O78 3.58 12.83 12.51; Si81 4.50 11.61 13.00; O85 6.42 14.14 12.98; F111 3.61 10.56 13.81; C112 6.11 11.23 15.18; O113 5.59 12.05 14.12; H114 5.49 10.35 15.32; H115 7.13 10.93 14.93; H116 6.12 11.83 16.09; H117 6.33 13.35 13.54"}, "notes_on_the_results": {"doubts": ["The path's start lies 0.50 eV above the adsorbed complex. No path up to it was converged, so a higher saddle may lie there."]}, "run_times": ["search for the lowest product with the learned potential PET-MAD and D3(BJ) (117 atoms): 609 s on 16 vCPUs (AMD EPYC).", "search for the step's paths with the learned potential PET-MAD and D3(BJ) (117 atoms): 3,377 s on 16 vCPUs (AMD EPYC).", "starts for a second search with the learned potential PET-MAD and D3(BJ) (117 atoms): 607 s on 8 vCPUs (AMD EPYC).", "searches for saddles and their ends with a learned potential, and not DFT (117 atoms): 43 s on one shared H100.", "single points on a second search's paths with the learned potential PET-MAD and D3(BJ) (117 atoms): 190 s on 4 vCPUs (AMD EPYC).", "first guesses at the step's saddles with the learned potential PET-MAD and D3(BJ) (117 atoms): 451 s on 16 vCPUs (Intel Xeon).", "relaxations with a learned potential, and not DFT (117 atoms): 45 s on one shared H100.", "checks of the proposed structures with the learned potential PET-MAD and D3(BJ) (117 atoms): 46 s on 8 vCPUs (AMD EPYC).", "single points of a molecule or a capped cluster in HSE06-D3(BJ), ωB97M-V, r²SCAN+rVV10, in a triple-zeta basis, in PySCF, 5 runs (6 to 17 atoms): 30 to 140 s each on 8 vCPUs (AMD EPYC).", "CCSD(T) of a molecule or a capped cluster in a triple-zeta basis, with MP2 in a quadruple-zeta one, in PySCF, 2 runs (6 to 11 atoms): 15 to 143 s each on 8 vCPUs (AMD EPYC).", "CCSD(T) of a molecule or a capped cluster in a triple-zeta basis, with MP2 in a quadruple-zeta one, in PySCF, 3 runs (17 atoms): 311 to 515 s each on 16 vCPUs (AMD EPYC)."]}